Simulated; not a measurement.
{"formula": "KCu2F8", "space_group": "I422", "property": "relaxed structure and formation energy", "method": {"name": "r²SCAN", "program": "dft", "known_error": "On oxides and halides in our tests, it missed measured formation enthalpies by 0.07 eV per atom and volumes by 1% on average. Its competing phases and elements may have used any of our builds. Put on one zero, their energies agreed within 0.13 meV per atom in nine of ten, but about one magnetic run in fifty ended in another state."}, "notes": ["A learned potential took the relaxation's first steps, and DFT finished it. No distortion of lower symmetry was looked for, except any that an order of spins or orbitals brings, so the crystal may be unstable against one.", "The hull is built from a list of measured and predicted phases of these elements, in the same method. Most of those were relaxed by a learned potential and then loosely by DFT, which in a few left the potential's cell as it was.", "In our tests the cohesive energies of 22 transition metals missed by 0.4 eV per atom on average, and a compound carries its elements' errors in proportion.", "The states at the Fermi level are averaged over about 0.1 eV.", "The formation energy is relative to bcc K, fcc Cu and F₂ molecules.", "Our list of phases has no other structure of this formula, so none was compared.", "Without a U, r²SCAN can turn an insulating oxide or halide with moments into a metal.", "r²SCAN can give a metal moments that are too large, or that the real one lacks, and can choose the wrong order."], "caution": "Some of these results are doubtful; see the notes after them.", "values": {"formation_energy_eV_per_atom": -1.671, "energy_above_hull_meV_per_atom": 142, "cohesive_energy_eV_per_atom": 3.1, "band_gap_eV": 0.0, "states_at_fermi_level_per_eV_per_atom": 0.94, "unenhanced_sommerfeld_coefficient_mJ_per_K2_per_mol_of_atoms": 2.22, "density_g_per_cm3": 3.02, "volume_Å3_per_atom": 15.93, "magnetic_order": "ferromagnetic", "kind_of_order_is_decided_in_this_method": false, "net_moment_μB_per_formula_unit": 1.0, "dimensions_of_bonding": 3, "is_polar": false, "nearest_neighbours_Å": {"Cu–F": 1.74, "K–F": 2.72}, "neighbours": {"K": "8 F at 2.72 Å", "Cu": "4 F at 1.74 Å [CuF₄ square]", "F": "1 Cu at 1.74 Å and 1 K at 2.72 Å"}, "shortest_distances_of_other_pairs_Å": {"Cu–Cu": 3.78}, "lowest_mixture_of_other_formulas": [{"formula": "CuF3", "space_group": "R-3c", "share_of_atoms": 0.545, "formation_energy_eV_per_atom": -1.662, "structure_is_from": "our own calculations"}, {"formula": "K2CuF6", "space_group": "I4/mmm", "share_of_atoms": 0.409, "formation_energy_eV_per_atom": -2.211, "structure_is_by_analogy": true}, {"formula": "F2", "space_group": "C2/c", "share_of_atoms": 0.045, "formation_energy_eV_per_atom": -0.048, "structure_is_from": "the Materials Project"}], "energy_above_that_mixture_meV_per_atom": 142}, "structure": {"cell": {"a": 5.34, "c": 12.289}, "sites": [["K", "2a", 0, 0, 0], ["Cu", "4d", 0, 0.5, 0.25], ["F", "16k", 0.1659, 0.3366, 0.6514]], "relaxed_in": "r²SCAN", "before_relaxation": {"source": "a calculated one from the Alexandria database", "space_group": "I422", "cell": {"a": 5.425, "c": 12.328}, "sites": [["K", "2a", 0, 0, 0], ["Cu", "4d", 0, 0.5, 0.25], ["F", "16k", 0.1642, 0.3354, 0.6495]]}}, "notes_on_the_results": {"notes": ["The relaxed crystal is itself among the listed phases, one from Alexandria.", "The magnetic order is undecided, since the lowest states are too close to rank with confidence.", "Any gap is under 0.05 eV. Its Fermi level lies about 0.2 eV below a gap of about 1.7 eV, with 1 hole between them for every 11 atoms."]}, "run_times": {"relaxation_and_ground_state": ["The learned potential PET-MAD, first guess at the structure, which DFT may not use (11 atoms): 7 s on 4 vCPUs (AMD EPYC).", "r²SCAN single point, 7 runs: from 7 s (11 atoms, 147 k-points, light settings) to 35 s (22 atoms, 64 k-points, spin-polarised, light settings) on 4 vCPUs (Intel Xeon), summing to 2.3 min.", "r²SCAN single point, 6 runs (spin-polarised): from 11 s (22 atoms, 64 k-points, light settings) to 76 s (22 atoms, 256 k-points) on 16 vCPUs (Intel Xeon), summing to 2.5 min.", "r²SCAN relaxation (11 atoms, 200 k-points, spin-polarised, 6 steps): 13 s on 16 vCPUs (Intel Xeon).", "r²SCAN single point with band energies, 2 runs (11 atoms, 512 k-points, spin-polarised): 21 s (bands at 16 k-points) and 27 s (bands at 114 k-points) on 16 vCPUs (Intel Xeon).", "Together these used 67 vCPU-minutes."]}}